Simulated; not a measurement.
{"formula": "Cu4O3", "space_group": "I4_1/amd", "property": "each d shell's own U and V, and the gap and moments with them", "method": {"name": "linear response for U and V, starting from the crystal as relaxed in r²SCAN", "program": "dft", "settings": {"element": "Cu"}, "run_in": "PBEsol+U+V", "as_run": ["The DFT code calculated U and V by linear response in PBEsol, in the ground state's magnetic order and with no atom moved, and repeated that until they were self-consistent."], "by_quantity": ["band gap, spin moment of Cu: PBEsol with its own U and V"], "in_general": "U, the repulsion within a d shell, and V, that with the ligands' p shells, come from their occupations' response to shifted levels, self-consistently in PBEsol, on the ground state's structure and magnetic order. A U belongs to its functional and orbitals, here the 2+ ions'. Gaps missed measured ones by 0.7 eV on average. A 3d oxide's valence top can be falsely O p, as in LiCoO₂. The DFT code calculates the states, their responses and each U and V. Our own scripts take means, gaps and orbitals' shares from its outputs, and the middle of any V that it gives only as a range.", "caveats": ["U and V are calculated, but the orbitals on which they act were chosen here partly for giving gaps nearer to some measured ones, perhaps including this crystal's."]}, "notes": ["The DFT code calculated U and V by linear response in PBEsol, in the ground state's magnetic order and with no atom moved, and repeated that until they were self-consistent."], "structure": {"origin_choice": 2, "cell": {"a": 5.799, "c": 9.846}, "sites": [["Cu", "8c", 0, 0, 0], ["Cu", "8d", 0, 0, 0.5], ["O", "4a", 0, 0.75, 0.125], ["O", "8e", 0, 0.25, 0.1366]], "relaxed_in": "r²SCAN", "starting_structure": "a measured one from the Crystallography Open Database"}, "values": {"mean_U_by_linear_response_in_eV": 9.48, "mean_V_to_the_ligands_by_linear_response_in_eV": 1.01, "band_gap_by_PBEsol+U+V_in_eV": 1.33, "largest_moment_of_an_atom_by_PBEsol+U+V_in_μB": 0.67, "d_share_of_the_valence-band_top_by_PBEsol+U+V_in_%": 67}, "notes_on_the_results": {"notes": ["U: Cu1 9.48 eV. V: Cu–O 1.04 eV at 1.90 Å and 0.97 eV at 1.98 Å, with 0.97 eV at lengths between.", "The d shell is full on Cu2, which gets no U, since a full shell barely responds. Where the same element also has open shells, the full ones' bonds keep a V, of 0.48 to 0.51 eV.", "Raising the d levels of one Cu atom drives electrons out of its shell at 0.0921 per eV with the potential held, and at 0.0503 once the other electrons have responded. U is roughly the difference of those two rates' reciprocals.", "Occupations of the natural d orbitals, out of 1: Cu1, 9.26 electrons, majority 1.00 × 4, 0.98 and minority 1.00 × 3, 0.97, 0.34; Cu2, 9.51 electrons, 0.98 × 4, 0.82 of each spin.", "Band gap: U and V give 1.33 eV, the same U alone gives 1.32 eV, and plain PBEsol gives none.", "Moments within atomic spheres, with U and V, with the same U alone and with neither, in turn: Cu1 0.67, 0.70 and 0.37 μB.", "Within 0.3 eV of the k-mesh's band edges, the valence band is 67% Cu d and 18% O p, and the conduction band 57% Cu d, 9% O p and 33% other orbitals. Here d is counted on the 2+ ions' orbitals, and the other orbitals are all the rest, such as s bands and the other cations' empty shells."]}, "run_times": {"this_calculation": ["PBEsol+U+V self-consistent Hubbard parameters by DFPT with ground states and bands (28 atoms, 2×2×2 k-mesh, 2-point q-mesh, spin-polarised): 15 min on 60 vCPUs (AMD EPYC)."]}}